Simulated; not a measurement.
{"formula": "CaGeBr", "space_group": "R-3m", "property": "relaxed structure and formation energy", "method": {"name": "r²SCAN+rVV10", "program": "dft", "known_error": "On layered crystals in our tests, it missed measured formation enthalpies by 0.08 eV per atom and volumes by 1.9% on average. Its competing phases and elements may have used any of our builds. Put on one zero, their energies agreed within 0.13 meV per atom in nine of ten, but about one magnetic run in fifty ended in another state."}, "notes": ["A learned potential took the relaxation's first steps, and DFT finished it. No distortion of lower symmetry was looked for, except any that an order of spins or orbitals brings, so the crystal may be unstable against one.", "The hull is built from a list of measured and predicted phases of these elements, in the same method. Most of those were relaxed by a learned potential and then loosely by DFT, which in a few left the potential's cell as it was.", "The formation energy is relative to fcc Ca, diamond Ge and solid Br₂.", "Our list of phases has no other structure of this formula, so none was compared."], "caution": "Some of these results are doubtful; see the notes after them.", "values": {"formation_energy_eV_per_atom": -1.401, "energy_above_hull_meV_per_atom": 34, "cohesive_energy_eV_per_atom": 3.99, "band_gap_eV": 0.52, "gap_is_direct": true, "least_direct_gap_eV": 0.52, "density_g_per_cm3": 3.95, "volume_Å3_per_atom": 26.97, "magnetic_order": "none", "dimensions_of_bonding": 2, "is_polar": false, "nearest_neighbours_Å": {"Ge–Ge": 2.56, "Ca–Br": 2.86}, "neighbours": {"Ca": "3 Br at 2.86 Å and 3 Ge at 3.04 Å", "Ge": "3 Ge at 2.56 Å and 3 Ca at 3.04 Å", "Br": "3 Ca at 2.86 Å [BrCa₃ trigonal pyramid]"}, "lowest_mixture_of_other_formulas": [{"formula": "CaGe2", "space_group": "R-3m", "share_of_atoms": 0.5, "formation_energy_eV_per_atom": -0.571, "structure_is_from": "the Materials Project"}, {"formula": "CaBr2", "space_group": "R-3m", "share_of_atoms": 0.5, "formation_energy_eV_per_atom": -2.298, "structure_is_from": "Alexandria"}], "energy_above_that_mixture_meV_per_atom": 34}, "structure": {"cell": {"a": 4.059, "c": 34.029}, "sites": [["Ca", "6c", 0, 0, 0.0721], ["Ge", "6c", 0, 0, 0.3486], ["Br", "6c", 0, 0, 0.2133]], "relaxed_in": "r²SCAN+rVV10", "before_relaxation": {"source": "a calculated one from the Alexandria database", "space_group": "R-3m", "cell": {"a": 4.119, "c": 35.898}, "sites": [["Ca", "6c", 0, 0, 0.069], ["Ge", "6c", 0, 0, 0.3482], ["Br", "6c", 0, 0, 0.2189]]}}, "notes_on_the_results": {"notes": ["With a gap as narrow as this crystal's, r²SCAN+rVV10 can put the wrong valley lowest, as it does in Ge.", "Through its 3 Br, Ca shares corners with 6 Ca (Ca–Br–Ca 91°). That count leaves out Ge.", "The strongest bonds, judged by their lengths, form layers, and the shortest contact between those is Br–Br at 3.94 Å.", "The CaBr₂ in the mixture lies 7 meV per atom below a measured form, which is in space group Pnnm (COD 4031227).", "No moments survive from a start with parallel spins.", "The band gap is direct, at the zone-boundary point k = (0, 0, 1.5). Here k is in the reciprocal axes of the conventional cell.", "At its size, the gap in r²SCAN+rVV10 is typically 20 to 40% too narrow, by our tests, and can be under half the real one."]}, "run_times": {"relaxation_and_ground_state": ["The learned potential PET-MAD, first guess at the structure, which DFT may not use (6 atoms): 13 s on 4 vCPUs (AMD EPYC).", "r²SCAN+rVV10 single point (6 atoms, 64 k-points, spin-polarised): 10 s on 4 vCPUs (Intel Xeon).", "r²SCAN+rVV10 relaxation (6 atoms, 98 k-points, 7 steps): 13 s on 4 vCPUs (Intel Xeon).", "r²SCAN+rVV10 relaxation (6 atoms, 338 k-points, 5 steps): 9 s on 16 vCPUs (Intel Xeon).", "r²SCAN+rVV10 single point with band energies, 2 runs (6 atoms, 169 k-points): 8 s (bands at 3 k-points) and 14 s (bands at 88 k-points) on 4 vCPUs (Intel Xeon).", "Together these used 6.3 vCPU-minutes."]}}